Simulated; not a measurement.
{"formula": "CdS", "space_group": "F-43m", "property": "sound speeds, the Debye temperature, and rough estimates of the thermal conductivity", "method": {"name": "Christoffel's equation for sound, starting from the crystal as relaxed in revTPSS", "program": "VASP 6.6.1", "run_in": "revTPSS", "by_quantity": ["Debye temperature, longitudinal speed of sound, transverse speed of sound: revTPSS, from the elastic constants"], "in_general": "The elastic constants, from strained cells in the ground state's own method, give the speeds and the Debye temperature. Cahill's model gives the conductivity of a glass, and Slack's formula a rough one for the crystal, with no scattering calculated and the anharmonicity guessed from Poisson's ratio. In our test on 51 measured crystals, with r²SCAN's elastic constants, Slack's was typically off by a factor of 2.6, either way. The ground state's own program gives the stresses. Our own scripts fit the elastic constants to them, and apply the published formulas."}, "values": {"longitudinal_sound_speed_of_a_polycrystal_in_km/s": 4.03, "shear_sound_speed_of_a_polycrystal_in_km/s": 1.82, "Debye_mean_of_the_sound_speeds_in_km/s": 2.02, "highest_sound_speed_in_any_direction_in_km/s": 4.3, "lowest_sound_speed_in_any_direction_in_km/s": 1.34, "acoustic_impedance_of_a_polycrystal_in_MRayl": 18.9, "Debye_temperature_from_the_elastic_constants_in_K": 204, "least_lattice_thermal_conductivity_at_300_K_by_Cahill's_model_in_W/(m_K)": 0.47, "lattice_thermal_conductivity_at_300_K_by_Slack's_formula_in_W/(m_K)": 2.1}, "structure": {"cell": {"a": 5.898}, "sites": [["Cd", "4a", 0, 0, 0], ["S", "4c", 0.25, 0.25, 0.25]], "relaxed_in": "revTPSS", "starting_structure": "a measured one from the Crystallography Open Database"}, "notes_on_the_results": {"notes": ["Sound, from the elastic constants by VASP's revTPSS: in a polycrystal 4.03 km/s lengthwise and 1.82 in shear, from a bulk modulus of 55.4 GPa, a shear modulus of 15.4 GPa and a density of 4.68 g/cm³. Its acoustic impedance is 18.9 MRayl.", "The three waves' speeds in km/s are 3.77, 2.23 and 2.23 along a. Over all directions they range from 1.34 to 4.30.", "Debye temperature: 204 K, from a mean speed of 2.02 km/s, which is over the single crystal's directions and weights the slowest waves most.", "Cahill's model gives 0.47 W/(m K) at 300 K for the conductivity that its lattice would have as a glass, which is roughly the least that it could have.", "Slack's formula gives 2.1 W/(m K) at 300 K, for 2 atoms in the primitive cell and a Grüneisen parameter of 2.34, which is only guessed from Poisson's ratio, 0.37. No scattering of phonons was calculated."]}, "run_times": {"this_calculation": ["The learned potential PET-OMat, finite-difference Hessian to precondition DFT's relaxation, 2 runs (2 atoms): 10 s each on 4 vCPUs (Intel Xeon).", "VASP, revTPSS relaxation in a fixed cell for the elastic constants, 2 runs (2 atoms, 7×7×7 k-mesh, 3 steps): 65 to 81 s each on 4 vCPUs (Intel Xeon).", "Together these used 11 vCPU-minutes."]}}